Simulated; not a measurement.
{"material": "SbI₃ on ZrS₂", "family": "stacked monolayers of unlike semiconductors", "design": {"first": "ZrS2", "second": "SbI3"}, "what": "The band offsets of one monolayer on another. The barrier for an electron is the second sheet's conduction edge less the first's, and for a hole the first's valence edge less the second's. Where a sheet's two faces are of different elements, the one named last faces the other sheet. A polar sheet's free structure may be given either way up. No sheet's stability was tested. Structures are Cartesian, in Å.", "method": "Each free sheet is relaxed in r²SCAN+rVV10 within its structure type, after a rough relaxation in PBEsol. Its band edges against the vacuum are HSE06's, with r²SCAN's shift by spin–orbit coupling. A slightly strained common cell, relaxed in r²SCAN+rVV10, adds the dipole that joining makes. It stands for a twisted or incommensurate stack, on which the spacing and binding depend. The sheets' mixing of states and screening of each other are left out, as are excitons, and an alloy is one ordered cell. All is in VASP, without spin polarisation.", "check_against_measurements": {"summary": "No barrier for electrons was scored against a measurement in this family. Five between dichalcogenides of Mo, W or Pt were missed by 0.07 eV on average (Baranowski 2017, Li 2021, Catanzaro 2023, Zhao 2024, Zhang 2025). The one that was found for another sheet, from MoS₂ into BN, is converted from two measurements for holes that disagree (Xing 2020, Huberich 2026), and the calculation is 1.3 eV under their mean. The barrier for holes failed its check, mostly through doubtful measurements that it missed by up to 2.8 eV, as from WSe₂ into SnS₂ (Zribi 2019). It was 0.4 to 0.5 eV too small into BN from three dichalcogenides (Ulstrup 2019, Sushko 2020, Magorrian 2022), and 0.4 too large from MoSe₂ into PbI₂ (Xiao 2020). From WS₂ into GaS it is 0.97 eV, against 0.58 for stoichiometric GaS and 0.92 for a sulphur-poor film (Lu 2021). The least change below is a guess from those misses. No binding energy was checked.", "properties": {"barrier for electrons": {"bar": "unchecked", "least_change_taken_as_resolved": "0.6 eV"}}, "failed": {"barrier for holes": "an error in a change of 1.12 eV, against a bar of 0.35 and 1.07 for predicting no change, mostly through three doubtful measurements among nine"}}, "caution": "Some of these results are doubtful; see the notes after them.", "first": {"name": "ZrS2", "formula": "ZrS2", "structure_type": "octahedra, like CdI₂", "edges_against_the_facing_vacuum_eV": {"r2SCAN": {"valence": -6.782, "conduction": -5.244}, "HSE06": {"valence": -7.099, "conduction": -5.074}, "HSE06_with_spin_orbit_shift": {"valence": -7.056, "conduction": -5.076}}, "edges_in_this_cell's_zone": ["Γ", "M"], "gap_eV": 1.981, "least_direct_gap_eV": 2.562, "vacuum_rise_from_far_to_facing_side_eV": -0.0, "before_relaxing": {"symbols": ["S", "Zr", "S"], "cell": [[3.6751, 0.0, 0.0], [-1.83755, 3.18273, 0.0], [0.0, 0.0, 16.900193]], "positions": [[-0.0, 2.12182, 7.0], [0.0, 0.0, 8.450097], [1.83755, 1.06091, 9.900193]]}, "relaxed": {"symbols": ["S", "Zr", "S"], "cell": [[3.678316, 0.0, 0.0], [-1.839158, 3.185515, 0.0], [0.0, 0.0, 16.88292]], "positions": [[-0.0, 2.123677, 7.0], [-0.0, 0.0, 8.44146], [1.839158, 1.061838, 9.88292]]}}, "second": {"name": "SbI3", "formula": "SbI3", "structure_type": "a honeycomb of octahedra, like BiI₃", "edges_against_the_facing_vacuum_eV": {"r2SCAN": {"valence": -6.303, "conduction": -3.848}, "HSE06": {"valence": -6.57, "conduction": -3.783}, "HSE06_with_spin_orbit_shift": {"valence": -6.431, "conduction": -4.015}}, "edges_in_this_cell's_zone": ["0.33 Å⁻¹ from Γ", "Γ"], "gap_eV": 2.416, "least_direct_gap_eV": 2.592, "vacuum_rise_from_far_to_facing_side_eV": 0.0, "before_relaxing": {"symbols": ["I", "I", "I", "Sb", "I", "I", "Sb", "I"], "cell": [[7.034205, 0.0, 0.0], [-3.517102, 6.0918, 0.0], [0.0, 0.0, 17.204883]], "positions": [[1.172367, 2.0306, 7.0], [2.344735, 0.0, 10.204883], [4.68947, -0.0, 7.0], [0.0, 4.0612, 8.602441], [2.344735, 4.0612, 10.204883], [-2.344735, 4.0612, 7.0], [3.517102, 2.0306, 8.602441], [-1.172367, 2.0306, 10.204883]]}, "relaxed": {"symbols": ["I", "I", "I", "Sb", "I", "I", "Sb", "I"], "cell": [[7.439989, 0.0, 0.0], [-3.719994, 6.443219, 0.0], [0.0, 0.0, 17.555142]], "positions": [[1.267696, 2.195714, 7.0], [2.535392, 0.0, 10.555142], [4.904597, 0.0, 7.0], [0.0, 4.295479, 8.777571], [2.452298, 4.247505, 10.555142], [-2.452298, 4.247505, 7.0], [3.719994, 2.14774, 8.777571], [-1.267696, 2.195714, 10.555142]]}}, "alignment": "type II, with electrons in ZrS₂ and holes in SbI₃, 1.47 eV apart", "barriers_from_first_into_second_eV": {"electron": 0.948, "hole": -0.513}, "stack": {"principal_strains": [[-0.0141, -0.0141], [0.0147, 0.0147]], "spacing_A": 3.523, "rigid_binding_meV_per_A2": 11.18, "rise_of_second_sheet_by_the_dipole_eV": -0.112, "before_relaxing": {"symbols": ["S", "Zr", "S", "S", "Zr", "S", "S", "Zr", "S", "S", "Zr", "S", "S", "Zr", "S", "S", "Zr", "S", "S", "Zr", "S", "S", "Zr", "S", "S", "Zr", "S", "S", "Zr", "S", "S", "Zr", "S", "S", "Zr", "S", "S", "Zr", "S", "I", "I", "I", "Sb", "I", "I", "Sb", "I", "I", "I", "I", "Sb", "I", "I", "Sb", "I", "I", "I", "I", "Sb", "I", "I", "Sb", "I"], "cell": [[13.075749, 0.0, 0.0], [-6.537874, 11.32393, 0.0], [0.0, 0.0, 23.975062]], "positions": [[-1.50874, 9.001072, 7.0], [-3.01748, 10.452859, 8.44146], [-3.520394, 8.420359, 9.88292], [2.011654, 8.130001, 7.0], [0.502913, 9.581787, 8.44146], [-0.0, 7.549287, 9.88292], [5.532048, 7.258929, 7.0], [4.023307, 8.710716, 8.44146], [3.520394, 6.678215, 9.88292], [9.052442, 6.387858, 7.0], [7.543701, 7.839644, 8.44146], [7.040788, 5.807144, 9.88292], [-0.502913, 5.516786, 7.0], [-2.011654, 6.968572, 8.44146], [-2.514567, 4.936072, 9.88292], [3.017481, 4.645715, 7.0], [1.50874, 6.097501, 8.44146], [1.005827, 4.065001, 9.88292], [6.537875, 3.774643, 7.0], [5.029134, 5.226429, 8.44146], [4.526221, 3.193929, 9.88292], [10.058269, 2.903572, 7.0], [8.549528, 4.355358, 8.44146], [8.046614, 2.322858, 9.88292], [0.502914, 2.0325, 7.0], [-1.005827, 3.484286, 8.44146], [11.567008, 1.451786, 9.88292], [4.023308, 1.161429, 7.0], [2.514567, 2.613215, 8.44146], [2.011653, 0.580715, 9.88292], [7.543702, 0.290357, 7.0], [6.034961, 1.742143, 8.44146], [-1.005827, 11.033573, 9.88292], [4.526221, 10.743216, 7.0], [9.555355, 0.871072, 8.44146], [2.514567, 10.162502, 9.88292], [-5.029134, 9.872144, 7.0], [0.0, 0.0, 8.44146], [6.034961, 9.29143, 9.88292], [4.619904, 2.658324, 16.975062], [4.619904, 5.230963, 13.41992], [2.53797, 6.432968, 16.975062], [4.668583, 0.17, 15.197491], [2.537971, 1.456319, 13.41992], [0.31, 10.291926, 16.975062], [2.489292, 3.944643, 15.197491], [6.847874, 1.372005, 13.41992], [-1.91797, 6.432967, 16.975062], [-1.91797, 9.005606, 13.41992], [-3.999904, 10.207611, 16.975062], [-1.869291, 3.944644, 15.197491], [9.075846, 5.230962, 13.41992], [0.31, 2.742639, 16.975062], [-4.048583, 7.719286, 15.197491], [0.31, 5.146648, 13.41992], [4.619904, 10.207611, 16.975062], [11.157779, 1.456319, 13.41992], [9.075845, 2.658324, 16.975062], [4.668583, 7.719287, 15.197491], [2.537971, 9.005606, 13.41992], [6.847874, 6.517282, 16.975062], [9.027166, 0.169999, 15.197491], [6.847875, 8.921291, 13.41992]]}, "relaxed": {"symbols": ["S", "Zr", "S", "S", "Zr", "S", "S", "Zr", "S", "S", "Zr", "S", "S", "Zr", "S", "S", "Zr", "S", "S", "Zr", "S", "S", "Zr", "S", "S", "Zr", "S", "S", "Zr", "S", "S", "Zr", "S", "S", "Zr", "S", "S", "Zr", "S", "I", "I", "I", "Sb", "I", "I", "Sb", "I", "I", "I", "I", "Sb", "I", "I", "Sb", "I", "I", "I", "I", "Sb", "I", "I", "Sb", "I"], "cell": [[13.075749, 0.0, 0.0], [-6.537874, 11.32393, 0.0], [0.0, 0.0, 23.971075]], "positions": [[-1.51009, 8.997695, 7.004355], [-3.018068, 10.45099, 8.470702], [-3.523455, 8.41782, 9.937504], [2.007746, 8.132202, 7.002818], [0.500853, 9.582374, 8.471128], [0.000384, 7.549485, 9.944979], [5.532105, 7.257071, 7.005618], [4.022127, 8.711741, 8.46644], [3.520068, 6.682691, 9.936451], [9.052657, 6.390263, 7.003726], [7.543636, 7.840059, 8.469996], [7.038905, 5.809747, 9.943075], [-0.499394, 5.519391, 7.002539], [-2.010551, 6.967555, 8.472494], [-2.509058, 4.932107, 9.933377], [3.017022, 4.645259, 7.003326], [1.509462, 6.099308, 8.470664], [1.009704, 4.061427, 9.928068], [6.537812, 3.775082, 7.004799], [5.028738, 5.225517, 8.47201], [4.525828, 3.190378, 9.941893], [10.056809, 2.906003, 7.002891], [8.54975, 4.356506, 8.470118], [8.052959, 2.326441, 9.937806], [0.506169, 2.032388, 7.000047], [-1.003867, 3.484589, 8.464514], [11.572397, 1.451896, 9.917107], [4.025241, 1.160821, 7.005887], [2.513998, 2.611938, 8.46768], [2.008371, 0.573141, 9.930427], [7.543081, 0.28993, 7.002207], [6.035827, 1.742264, 8.471934], [-1.009524, 11.033605, 9.939771], [4.524833, 10.742576, 7.0], [9.555913, 0.871529, 8.464164], [2.512535, 10.169473, 9.927448], [-5.027996, 9.869828, 7.002464], [0.000194, -0.000732, 8.459232], [6.028241, 9.295799, 9.925856], [4.601771, 2.650556, 16.968807], [4.605124, 5.237881, 13.451766], [2.557576, 6.426143, 16.969847], [4.673617, 0.167474, 15.211817], [2.557521, 1.47538, 13.457006], [0.307487, 10.311608, 16.970414], [2.492087, 3.941314, 15.212296], [6.844915, 1.349803, 13.450726], [-1.932793, 6.420335, 16.971075], [-1.929935, 9.019301, 13.449669], [-3.983336, 10.197157, 16.969147], [-1.869516, 3.951542, 15.216482], [9.086128, 5.24325, 13.454593], [0.310433, 2.762837, 16.968331], [-4.051977, 7.720426, 15.212904], [0.300635, 5.135085, 13.459403], [4.601913, 10.198259, 16.96862], [11.133704, 1.46384, 13.46981], [9.091233, 2.646234, 16.969729], [4.663943, 7.714268, 15.214663], [2.55698, 9.002764, 13.459657], [6.850039, 6.536789, 16.970224], [9.027189, 0.171862, 15.218167], [6.86014, 8.897638, 13.460881]]}}, "notes_on_the_results": {"warnings": ["One barrier is too near zero for this method to settle the type of alignment."]}, "run_times": ["r²SCAN+rVV10 relaxation of a free sheet in VASP, on 9×9 k-points (3 atoms): 298 s on 16 vCPUs (Intel Xeon).", "r²SCAN and HSE06 bands of a free sheet in VASP, on 12×12 k-points (3 atoms): 104 s on 16 vCPUs (Intel Xeon).", "r²SCAN bands of a free sheet with spin–orbit coupling in VASP, on 24×24 k-points (3 atoms): 201 s on 16 vCPUs (AMD EPYC).", "r²SCAN+rVV10 relaxation of a free sheet in VASP, on 5×5 k-points (8 atoms): 1,264 s on 16 vCPUs (Intel Xeon).", "r²SCAN and HSE06 bands of a free sheet in VASP, on 6×6 k-points (8 atoms): 118 s on 60 vCPUs (AMD EPYC).", "r²SCAN bands of a free sheet with spin–orbit coupling in VASP, on 6×6 k-points (8 atoms): 300 s on 60 vCPUs (Intel Xeon).", "r²SCAN+rVV10 search for the stack's spacing in VASP, on 2×2 k-points (63 atoms): 391 s on 60 vCPUs (Intel Xeon).", "r²SCAN+rVV10 relaxation of the stack in VASP, on 2×2 k-points (63 atoms): 1,235 s on 60 vCPUs (Intel Xeon).", "r²SCAN+rVV10 energy and dipole of the stack in VASP, on 2×2 k-points (63 atoms): 423 s on 60 vCPUs (Intel Xeon).", "r²SCAN+rVV10 energy and dipole of the stack's lower sheet in VASP, on 2×2 k-points (39 atoms): 298 s on 60 vCPUs (Intel Xeon).", "r²SCAN+rVV10 energy and dipole of the stack's upper sheet in VASP, on 2×2 k-points (24 atoms): 173 s on 60 vCPUs (Intel Xeon)."]}